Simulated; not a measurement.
{"formula": "K3Gd(BO3)2", "space_group": "Pnnm", "property": "band gap and magnetic moments under pressure", "method": {"name": "r²SCAN, from cells of slightly less and more volume with the shape and atoms relaxed, at 0 K", "program": "dft", "known_error": "In our tests of r²SCAN on nine mostly stiff crystals without moments, the gap's dE/d ln V was on average 1.0 eV from the measured one and its dE/dP 7 meV per GPa, though a soft crystal's error per GPa can be many times that, and those tests say nothing of a magnet's slopes."}, "notes": ["The remaining notes are on the crystal's structure and ground state.", "The gap in r²SCAN is typically 20 to 30% too narrow, by our tests.", "r²SCAN can choose the wrong magnetic order, or give one to a crystal that really has none."], "caution": "Some of these results are doubtful; see the notes after them.", "structure": {"cell": {"a": 6.837, "b": 9.46, "c": 5.574}, "sites": [["K", "2a", 0, 0, 0], ["K", "4g", 0.229, 0.3319, 0], ["Gd", "2d", 0, 0.5, 0.5], ["B", "4g", 0.238, 0.6658, 0], ["O", "4g", 0.3038, 0.804, 0], ["O", "8h", 0.2038, 0.5967, 0.2147]], "relaxed_in": "r²SCAN", "starting_structure": "a guess, made by putting other elements into another crystal's structure, and relaxing or resizing it with learned potentials"}, "values": {"gap_slope_with_pressure_meV_per_GPa": 79.7, "gap_slope_with_log_volume_eV": -5.15, "least_direct_gap_slope_with_log_volume_eV": -5.15, "log_moment_slope_with_log_volume": 0.01, "hydrostatic_bulk_modulus_GPa": 64.7}, "ground_state": {"method": "r²SCAN", "program": "dft", "energy_above_hull_meV_per_atom": 0, "band_gap_eV": 3.7, "magnetic_order": "ferromagnetic", "kind_of_order_is_decided_in_this_method": false}, "notes_on_the_results": {"notes": ["With 2% less and more volume (steps of 0.02 in ln V), and the shape and atoms relaxed, in the same magnetic order, the pressure changes by +1.36 and −1.23 GPa, which is a bulk modulus of 64.7 GPa. Each 1% of volume changes a by 0.77%, b by 0.05% and c by 0.18%.", "The r²SCAN gap changes by +104 meV when squeezed and by −102 meV when stretched, so dE/d ln V is −5.15 eV and dE/dP is 79.7 meV per GPa.", "The gap stays direct, so the least direct gap has nearly the same slope.", "The integral of the spin density's size, which is 0.59 μB per atom, changes by −0.02% when squeezed and by +0.02% when stretched, so d ln m/d ln V is 0.01. The net moment doesn't change.", "Its elastic constants didn't settle whether the structure is mechanically stable, and these results are for it with its symmetry kept.", "The remaining notes are on the crystal's structure and ground state.", "The magnetic order is undecided, since the lowest states are too close to rank with confidence."]}, "run_times": {"this_property": ["r²SCAN relaxation in a fixed cell, 6 runs (24 atoms, 120 k-points, spin-polarised): from 42 s to 96 s (both of those: 3 steps) on 16 vCPUs (Intel Xeon), summing to 5.8 min.", "r²SCAN single point with band energies, 3 runs (24 atoms, 120 k-points, spin-polarised): from 27 s (bands at 28 k-points) to 58 s (bands at 50 k-points) on 16 vCPUs (Intel Xeon), summing to 2.1 min.", "Together these used 2.1 vCPU-hours."]}}